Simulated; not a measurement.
{"formula": "Sc2Mg2Ru", "space_group": "I4/mmm", "property": "plasma frequency and Fermi velocity", "method": {"name": "r²SCAN", "program": "The DFT code and BoltzTraP2 26.3.1", "known_error": "In our tests on 28 metals, its plasma frequencies missed the measured ones by 13% in the median and were mostly too high, most of all in the magnets Fe and FeSn, at 1.7 and 2.6 times the measured."}, "notes": ["BoltzTraP2 interpolated the bands from 456 irreducible k-points. The sums over the Fermi surface are at 300 K, without spin–orbit coupling. The plasma frequency is Drude's, unscreened. All electrons are taken to have one mean free path λ, which isn't calculated. Correlations that make electrons heavier are left out."], "structure": {"cell": {"a": 3.245, "c": 19.581}, "sites": [["Sc", "4e", 0, 0, 0.4225], ["Mg", "4e", 0, 0, 0.1973], ["Ru", "2a", 0, 0, 0]], "relaxed_in": "r²SCAN", "starting_structure": "a calculated one, made by putting other elements into a structure from the Materials Project or the Crystallography Open Database and relaxing it with the learned potential PET-OMat"}, "values": {"plasma_frequency_eV": 4.44, "rms_fermi_velocity_1e5_m_per_s": 5.86, "resistivity_times_mean_free_path_1e-16_ohm_m2": 15.3, "lowest_plasma_frequency_eV": 4.01, "highest_plasma_frequency_eV": 5.2, "resistivity_times_mean_free_path_along_best_axis_1e-16_ohm_m2": 11.0, "resistivity_times_mean_free_path_along_worst_axis_1e-16_ohm_m2": 19.0}, "ground_state": {"method": "r²SCAN", "program": "dft", "energy_above_hull_meV_per_atom": 0, "magnetic_order": "none"}, "notes_on_the_results": {"notes": ["The plasma frequency is 4.01 eV in the ab plane and 5.20 along c, with a root mean square of 4.44. On their own k-mesh, these sums have 0.45 states per eV and atom at the Fermi level.", "The resistivity times λ is 19.0 × 10⁻¹⁶ Ω m² in the ab plane and 11.0 along c, with a harmonic mean of 15.3."]}, "run_times": {"this_property": ["r²SCAN single point with band energies, 4 runs (5 atoms, 576 k-points): from 11 s (bands at 198 k-points) to 34 s (bands at 320 k-points) on 4 vCPUs (AMD EPYC), summing to 82 s.", "r²SCAN single point with band energies (5 atoms, 576 k-points, bands at 456 k-points): 10 s on 16 vCPUs (AMD EPYC).", "BoltzTraP2, band interpolation and Boltzmann transport, 3 runs (5 atoms, 4 bands): from 7 s (72 irreducible k-points) to 10 s (456 irreducible k-points) on 4 vCPUs (Intel Xeon), summing to 26 s.", "Together these used 9.9 vCPU-minutes."]}}